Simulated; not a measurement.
{"formula": "Tl3LaY2Te6", "space_group": "C2/m", "property": "electric field gradients and quadrupole couplings", "method": {"name": "r²SCAN+rVV10", "program": "dft", "known_error": "In our tests on 74 crystals, 83 quadrupole couplings of various elements lay typically 10% from the measured ones, and within 25% four times in five, though small ones can be far off."}, "notes": ["The gradients are for atoms at rest. Vzz is the tensor's principal value of largest size. A coupling is the size of eQVzz/h, for the isotope's tabulated quadrupole moment Q (Stone, IAEA, INDC(NDS)-0833, 2021). A site's number counts its element's sites in the structure's order.", "Spin–orbit coupling is left out, which can move the gradients at and beside Tl and Te. In our tests it moved some heavy elements' by next to nothing, and Bi's in Bi₂Se₃ by over half.", "We haven't compared a gradient at Tl1 and Tl2 with measurement, so the known error doesn't cover it.", "The remaining notes are on the crystal's structure and ground state.", "Without spin–orbit coupling, a narrow gap in r²SCAN+rVV10 of a compound of Sb, Te, Hg or Tl can be too wide as well as too narrow."], "caution": "Some of these results are doubtful; see the notes after them.", "structure": {"cell": {"a": 7.776, "b": 13.458, "c": 8.474, "beta": 107.8}, "sites": [["Tl", "2a", 0, 0, 0], ["Tl", "4g", 0, 0.337, 0], ["La", "2d", 0, 0.5, 0.5], ["Y", "4h", 0, 0.1672, 0.5], ["Te", "4i", 0.2272, 0, 0.7165], ["Te", "8j", 0.2459, 0.3276, 0.7202]], "relaxed_in": "r²SCAN+rVV10", "starting_structure": "a calculated one from the Alexandria database"}, "values": {"sites": {"Tl1": {"Vzz_1e21_V_per_m2": -5.64, "asymmetry": 0.24}, "Tl2": {"Vzz_1e21_V_per_m2": -3.46, "asymmetry": 0.81}, "La": {"Vzz_1e21_V_per_m2": 1.33, "asymmetry": 0.67, "Vzz_axis": "at 65° to its shortest bond (to Te)", "isotope": "139La", "quadrupole_coupling_size_MHz": 6.62, "highest_NQR_line_MHz": 1.35}, "Y": {"Vzz_1e21_V_per_m2": -0.4, "asymmetry": 0.77}, "Te1": {"Vzz_1e21_V_per_m2": -3.52, "asymmetry": 0.97}, "Te2": {"Vzz_1e21_V_per_m2": 3.74, "asymmetry": 0.87}}}, "ground_state": {"method": "r²SCAN+rVV10", "program": "dft", "energy_above_hull_meV_per_atom": 3, "magnetic_order": "none"}, "notes_on_the_results": {"notes": ["Where the asymmetry is near 1, Vzz's sign and axis say little."]}, "run_times": {"this_property": ["r²SCAN+rVV10 single point with electric field gradients (12 atoms, 100 k-points): 7 s on 16 vCPUs (AMD EPYC)."]}}